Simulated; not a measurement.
{"formula": "Zr2Co12P7", "space_group": "P-6", "property": "surface energy and work function", "of": {"face": "(1 0 -1 0)", "terminations": ["Co, with P at 0.12 Å, Co at 0.24 Å and Co at 0.53 Å beneath it as cut", "Co, with P at 0.15 Å and Zr at 0.45 Å beneath it as cut"]}, "method": {"name": "r²SCAN on a slab", "program": "dft", "known_error": "In our r²SCAN tests on four faces of Fe and Ni, work functions were 0.25 to 1.0 eV too low, and Fe's mean surface energy matched measurement; other magnets' are untested."}, "notes": ["The slab was started in the crystal's magnetic order, and no other was tried at the face.", "The surface stress is rough: in our test on one face of a metal, it went from 0.8 to 1.9 N/m with the mesh and the thickness.", "The moments are sizes, for each element's outermost atoms, however deep those lie. Each is within a sphere whose radius is about 0.4 of its atom's shortest bond, so a change in that bond at the face changes the value by that alone.", "The cut breaks 22.3 Co–Co (2.57 to 2.66 Å), 19.2 Co–P (2.11 to 2.42 Å), 9.6 Zr–Co (2.85 to 3.06 Å) and 6.4 Zr–P (2.76 Å) bonds per nm², for the two new faces together.", "The slab's two sides differ, so its energy and stress are their means, and any pair of numbers is in the order of the terminations.", "The slab is bare and stoichiometric. A learned potential (PET-OMat) chose its cut and starting positions, from which r²SCAN relaxed it, with its middle held. A reconstruction may have been missed, and no other thickness was tried.", "The remaining notes are on the crystal's structure and ground state.", "r²SCAN can give a metal moments that are too large, or that the real one lacks, and can choose the wrong order."], "values": {"mean_surface_energy_J_per_m2": 2.04, "work_function_eV": [4.75, 4.19], "mean_tensile_surface_stress_averaged_over_directions_N_per_m": 1.0, "outer_atoms_move_out_from_slab_middle_A": [{"Co": -0.29}, {"Co": -0.14}], "moment_within_spheres_of_topmost_atoms_μB": [{"Co": 1.44}, {"Co": 1.08}], "their_moment_within_spheres_in_the_crystal_μB": [{"Co": 1.26}, {"Co": 0.47}]}, "structure": {"cell": {"a": 8.836, "c": 3.546}, "sites": [["Zr", "1a", 0, 0, 0], ["Zr", "1d", "1/3", "2/3", 0.5], ["Co", "3j", 0.1027, 0.3958, 0], ["Co", "3j", 0.3921, 0.2136, 0], ["Co", "3k", 0.0507, 0.7698, 0.5], ["Co", "3k", 0.5348, 0.1003, 0.5], ["P", "1e", "2/3", "1/3", 0], ["P", "3j", 0.0775, 0.6281, 0], ["P", "3k", 0.2588, 0.0419, 0.5]], "relaxed_in": "r²SCAN", "starting_structure": "a calculated one from the Materials Project", "slab": {"atoms": 42, "thickness_A": 15.3, "surface_cell": {"a": 3.55, "b": 8.84, "gamma": 90.0}}}, "ground_state": {"method": "r²SCAN", "program": "dft", "energy_above_hull_meV_per_atom": 0, "magnetic_order": "ferromagnetic"}, "run_times": {"this_property": ["The learned potential PET-OMat, first guess at the structure, which DFT may not use (21 atoms): 7 s on 4 vCPUs (Intel Xeon).", "The learned potential PET-OMat, screening and relaxations of candidate slabs, 4 runs: from 58 s (at most 96 atoms, 1 face) to 3.5 min (at most 96 atoms, 8 faces) on 16 vCPUs (AMD EPYC), summing to 8.9 min.", "r²SCAN relaxation in a fixed cell (105 atoms, 16 k-points, spin-polarised, cell with vacuum, 7 steps): 21 min on 32 vCPUs (Intel Xeon).", "r²SCAN relaxation in a fixed cell, 3 runs (spin-polarised, cell with vacuum): from 4.0 min (42 atoms, 55 k-points, 6 steps) to 20 min (63 atoms, 33 k-points, 6 steps) on 16 vCPUs (Intel Xeon), summing to 32 min.", "r²SCAN single point, 7 runs (spin-polarised): from 3.3 min (21 atoms, 960 k-points) to 27 min (105 atoms, 30 k-points, cell with vacuum) on 16 vCPUs, summing to 64 min.", "Together these used 39 vCPU-hours.", "These runs were for 4 cuts of its faces together."]}}